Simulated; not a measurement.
{"formula": "Ca2Pt3O8", "space_group": "R-3m", "property": "point defect", "of": {"defect": "Cl on O's site", "site": ["O", "6c", 0, 0, 0.1045]}, "method": {"name": "HSE06 supercell at one k-point, with the atoms held where r²SCAN left them after a search in PBEsol, and corrected for its size", "program": "VASP 6.6.1, with our DFT code for the band gap and the permittivities, and pydefect 0.10.1 for the correction", "known_error": "Twenty donors' levels were 0.13 eV from measured ones on average, but the eight deeper than 0.1 eV were 0.3 off and the worst 1.2."}, "notes": ["The study in r²SCAN has these doubts. A charge more negative than −1 would be unusual for this defect, and isn't counted. Its last electrons may be trapped on the host's atoms beside it. Whether a charge more negative than −1 is stable isn't known, since that turns on an energy that this method can't give. The hybrid ran only on its structures, so a level beside a charge of −2 isn't settled here either.", "Only the nearest neighbours are listed, so longer bonds may be left out.", "In such a compound of Pt, HSE06's gap may be too wide as well as too narrow, and the levels' depths err with it.", "The remaining notes are on the crystal's structure and ground state.", "In our tests on compounds of Rh, Ir, Pd, Pt or Au with oxygen or a halogen, the gap in r²SCAN was typically 30 to 50% narrower than HSE06's, which may itself be too wide."], "caution": "Some of these results are doubtful; see the notes after them.", "values": {"host_band_gap_eV": 2.91, "stable_charges": null, "transition_levels": [{"charges": "+1/0", "above_valence_band_eV": 1.12, "below_conduction_band_eV": 1.79}]}, "structure": {"cell": {"a": 6.223, "c": 15.366}, "sites": [["Ca", "6c", 0, 0, 0.3548], ["Pt", "9d", 0.5, 0, 0.5], ["O", "6c", 0, 0, 0.1045], ["O", "18h", 0.149, 0.851, 0.2377]], "relaxed_in": "r²SCAN", "starting_structure": "a measured one from the Crystallography Open Database"}, "ground_state": {"method": "r²SCAN", "program": "our DFT code", "energy_above_hull_meV_per_atom": 0, "magnetic_order": "none"}, "notes_on_the_results": {"notes": ["Charges from +1 to −3 were calculated, in a supercell of 78 atoms whose images lie 10.8 Å apart. There, at one mean-value k-point, away from Γ, VASP relaxed 23 defect structures with PBEsol, and then, with r²SCAN, the best at each charge that the defect held. A relaxation stops, often at its first step in the second functional, once it is predicted to gain under 4 meV more in the first or 8 meV in the second, and that gain is counted. One that runs out of steps may have up to 50 meV left. The size correction (after Kumagai and Oba) uses a static permittivity of 7.4 to 9.5 by axis. Of two sites it is on the one that is lowest at a charge of +1, by 0.11 eV in PBEsol. Its other charges were started only there, and on another site its levels may differ.", "VASP then ran HSE06 on five of the defect's structures and on the perfect cell, with the atoms held. Those are the states that were stable in r²SCAN or might become so, and the hybrid hasn't tested any other charge. The valence-band top is the perfect cell's highest level, moved by r²SCAN's step from its k-point to the true top, and the gap of 2.9 eV is HSE06's by our DFT code. These values leave out spin–orbit coupling, which widens the ground state's gap by 0.06 eV.", "At a charge of −1 it was run only without spin, between two states that have spin. So a lower state there may have been missed, and the level that skips it isn't settled.", "As the Fermi level rises through the gap, the defect's charge seems to go from +1 to 0, then −2, then −3. (+1/0) lies 1.12 eV above the valence-band top and 1.79 eV below the conduction-band bottom. (0/−2) isn't settled, and came out 2.09 eV above the valence-band top and 0.82 eV below the conduction-band bottom. It takes more than one electron at once, but there the charge −1 lies 0.09 eV higher, so near that a negative U isn't shown. (−2/−3) isn't settled, and came out 2.74 eV above the valence-band top and 0.17 eV below the conduction-band bottom.", "Counting from the valence-band top, the study from r²SCAN's energies, in the same gap, has (+1/0) at 1.08 eV; (0/−1) at 1.78 eV; (−1/−2) at 2.15 eV; (−2/−3) at 2.72 eV. Not all of that study's levels are settled.", "At a charge of +1, it has 3 Pt at 2.37 Å and 1 O at 2.70 Å, where O had 3 Pt at 2.03 Å, and lies 0.5 Å off the site. At a charge of 0, with one unpaired electron and 65% of the atoms' spin on one Pt, it has 3 Pt at 2.36 to 2.77 Å and 1 O at 2.59 Å, where O had 3 Pt at 2.03 Å, and lies 0.8 Å off the site. At a charge of −2, with one unpaired electron and 74% of the atoms' spin on two Pt, it has 3 Pt at 2.29 to 3.01 Å, 1 O at 2.40 Å and 1 Ca at 3.05 Å, where O had 3 Pt at 2.03 Å, and lies 1.3 Å off the site. At a charge of −3, it has 2 Pt at 2.27 to 3.01 Å, 1 O at 2.37 Å and 1 Ca at 3.02 Å, where O had 3 Pt at 2.03 Å (of which 1 Pt is now 3.04 Å away), and lies 1.3 Å off the site, and 2 O atoms have moved 0.7 to 0.8 Å away from the defect's site.", "That near the conduction-band bottom, and at so high a charge, (−2/−3) may not lie in the gap at all, given the error of the correction for the cell's size.", "In r²SCAN another spin lay about as low at a charge of −1. The hybrid wasn't run with that spin, so such a charge may be more stable than it seems here.", "The remaining notes are on the crystal's structure and ground state.", "Learned potentials relaxed some other structures of this formula and put them higher, and DFT didn't calculate them, so one may still be lower."]}, "run_times": {"this_property": ["Our DFT code, r²SCAN single point (13 atoms, 4×4×4 k-mesh): 6 s on 4 vCPUs (AMD EPYC).", "Our DFT code, HSE06 single point with band energies (13 atoms, 108 k-points, bands at 2 k-points): 61 s on 16 vCPUs (AMD EPYC).", "Our DFT code, r²SCAN single point with band energies (13 atoms, 5×5×5 k-mesh, bands at 4 k-points): 7 s on 4 vCPUs (AMD EPYC).", "Our DFT code, r²SCAN DFPT Γ-point phonons, permittivity and Born charges with their ground state (13 atoms, 108 k-points, further k-points of its own for the field's response): 32 s on 16 vCPUs (AMD EPYC).", "pydefect, finite-size charge corrections, 29 runs: 2 to 3 s each on 4 vCPUs, summing to 66 s.", "Its runs, timed or not, include those on the perfect crystal, and the semilocal search for the defect's structures."]}}